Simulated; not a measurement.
{"formula": "MnPd4PtP", "space_group": "P4/mmm", "property": "magnetocrystalline anisotropy and orbital moments", "method": {"name": "r²SCAN with spin–orbit coupling, in the projected form, by second variation, summed by tetrahedra", "program": "dft", "known_error": "On 20 ferromagnetic metals in our tests, given their measured structures and orders, it had the measured easy direction for 16 and the anisotropy constant within a factor of two for 10, but another order can reverse its sign. r²SCAN has no unique form for spins that can tilt. On 60 random magnets with small cells, in the DFT code but with smearing, older PAW data and coarser k-meshes, the spin–orbit part in its multicollinear form, which we trust less, differed from the projected form's by a median of 21%, and had the other sign for 6. In the projected form, second variation came within 10% of self-consistent runs for 56 of the 58 of those that had both."}, "notes": ["With so heavy an element, second variation can be a third off a self-consistent result.", "The anisotropy is for 0 K, and includes the dipolar energy. We haven't tested the orbital moments against measurements.", "The remaining notes are on the crystal's structure and ground state.", "r²SCAN can give a metal moments that are too large, or that the real one lacks, and can choose the wrong order."], "values": {"anisotropy_constant_MJ_per_m3": -1.46, "anisotropy_energy_meV_per_magnetic_atom": -0.96, "easy_plane_at_right_angles_to": "c", "direction_is_clear_of_the_k_point_error": true, "field_that_turns_it_out_of_the_plane_T": 7.2, "spin_magnetisation_T": 0.51, "orbital_moments_μB": {"spins along c": {"Mn": 0.021, "Pt": 0.01}, "spins along a": {"Mn": 0.019, "Pt": 0.017}}}, "structure": {"cell": {"a": 3.897, "c": 6.887}, "sites": [["Mn", "1a", 0, 0, 0], ["Pd", "4i", 0, 0.5, 0.2942], ["Pt", "1c", 0.5, 0.5, 0], ["P", "1d", 0.5, 0.5, 0.5]], "relaxed_in": "r²SCAN", "starting_structure": "a calculated one from the Open Quantum Materials Database"}, "ground_state": {"method": "r²SCAN", "program": "dft", "energy_above_hull_meV_per_atom": 0, "magnetic_order": "ferromagnetic"}, "notes_on_the_results": {"notes": ["Spin–orbit coupling is added to the collinear state by second variation. In r²SCAN the spin moments within atomic spheres are Mn 4.22, Pd 0.06, Pt 0.15 μB.", "The spins lie in the plane at right angles to c. Along c they cost 0.96 meV per magnetic atom more, so K = −1.46 MJ/m³, to within about 0.06 from the k-points and how they are summed.", "In meV per magnetic atom, the energy along a less that along c is made of −0.89 from spin–orbit coupling in second variation with smearing, −0.01 from removing the smearing and −0.06 from the dipolar fields between the atoms (without a sample's shape). Half the change in each element's spin–orbit energy is Mn +0.29, Pd −0.12, Pt −1.16, P +0.00. That splits what two elements cause together equally between them, and would add up to the first part if second order were exact.", "Orbital moments are means over a site's atoms, projected on orthogonalised (Löwdin) atomic orbitals, in second variation, and positive where parallel to the atom's spin.", "As a magnet it has no easy axis, and so no magnetic hardness.", "The dipolar part is summed over the spin density of the run without spin–orbit coupling. It leaves out each atom's field on itself, taking an atom to be all the points that lie nearest to it.", "In its projected form, r²SCAN sees the spin density only along the direction that is being tested, so a tilt of the spins away from that direction has no exchange field.", "The finest k-mesh has 3,456 points. The directions' energies are summed on it by tetrahedra, which have no smearing but converge more slowly with the k-mesh. The density, the spin and orbital moments and the elements' shares have a Gaussian smearing of 0.1 eV. The PAW data and the cutoff, of 627 eV, are the defaults of the DFT code."]}, "run_times": {"this_property": ["r²SCAN single point (7 atoms, 432 k-points, spin-polarised): 24 s on 4 vCPUs (Intel Xeon).", "NumPy and SciPy, dipolar sum over the spin density: 4 s on 4 vCPUs (Intel Xeon).", "r²SCAN single point with force-theorem magnetic anisotropy, continued from the converged state (7 atoms, 432 k-points, 3,456-point k-mesh for the non-self-consistent bands, spin-polarised): 3.7 min on 4 vCPUs (Intel Xeon).", "Together these used 17 vCPU-minutes."]}}